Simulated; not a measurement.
{"formula": "LiYbW2O8", "space_group": "P2/c", "property": "altermagnetism and spin splitting", "method": {"name": "r²SCAN", "program": "dft", "known_error": "Its classing of a given order agreed with a second analysis for all 137 antiferromagnets in our tests, so it is as sure as the calculated order and structure."}, "notes": ["These values belong to the calculated collinear order, which may well not be the real one, and another order would have others.", "The values leave out spin–orbit coupling.", "The remaining notes are on the crystal's structure and ground state.", "r²SCAN binds trivalent Yb too weakly, by about 0.6 eV for each Yb atom beyond its usual error, and divalent YbCl₂ by 0.4, in our tests against measurement. It also puts Yb's filled 4f levels too high, which narrows the gap of a compound of divalent Yb or closes it.", "Beside the open 4f shell of trivalent Ce, Eu or Yb, the gap in r²SCAN usually opens at the 4f levels, and was 4 to 8 times too narrow in our tests on five oxides.", "With spin–orbit coupling a gap in r²SCAN is usually too narrow, so it needn't be nearer the real one than the gap without.", "r²SCAN can choose the wrong magnetic order, or give one to a crystal that really has none."], "caution": "The crystal's structure or ground state is in some doubt; see the notes after the results.", "structure": {"cell": {"a": 4.964, "b": 5.864, "c": 10.837, "beta": 114.72}, "sites": [["Li", "2e", 0, 0.2309, 0.25], ["Yb", "2f", 0.5, 0.8161, 0.25], ["W", "4g", 0.2654, 0.32, 0.0159], ["O", "4g", 0.1552, 0.3935, 0.5976], ["O", "4g", 0.2266, 0.1261, 0.1336], ["O", "4g", 0.2822, 0.1356, 0.8877], ["O", "4g", 0.3466, 0.4071, 0.3881]], "relaxed_in": "r²SCAN", "starting_structure": "a calculated one from the Materials Project"}, "values": {"is_altermagnet": false, "largest_spin_moment_within_a_sphere_μB": 0.94}, "ground_state": {"method": "r²SCAN", "program": "dft", "energy_above_hull_meV_per_atom": 0, "magnetic_order": "antiferromagnetic", "kind_of_order_is_decided_in_this_method": false}, "notes_on_the_results": {"notes": ["In the calculated order, spins are parallel out to 4.96 Å, and opposed in half of the Yb–Yb pairs at 5.83 Å and in all at 5.86 Å. The real crystal's pattern can be another.", "It isn't an altermagnet, since a translation takes one spin's atoms to the other's, which makes the two spins' bands the same at every k-point. None of the orders that were searched is one.", "The remaining notes are on the crystal's structure and ground state.", "The magnetic order is undecided, since the states that were compared may fill their orbitals differently.", "In its magnetic order, a distortion strains the crystal by up to 0.6% and shifts atoms by up to 0.03 Å, which is averaged out in the structure that is given.", "The ground state's band edges weren't searched for again with spin–orbit coupling, so its gap with that may be too wide."]}}